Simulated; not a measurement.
{"formula": "La4IrAsTe2", "space_group": "P2/m", "property": "electric field gradients and quadrupole couplings", "method": {"name": "r²SCAN+rVV10", "program": "dft", "known_error": "These runs use the DFT code's usual PAW data, as the ground state did."}, "notes": ["The gradients are for atoms at rest. Vzz is the tensor's principal value of largest size. A coupling is the size of eQVzz/h, for the isotope's tabulated quadrupole moment Q (Stone, IAEA, INDC(NDS)-0833, 2021). A site's number counts its element's sites in the structure's order.", "Spin–orbit coupling is left out, which can move the gradients at and beside Ir and Te. In our tests it moved some heavy elements' by next to nothing, and Bi's in Bi₂Se₃ by over half.", "The gradients are those of the magnetic state, whose order, uneven filling of the orbitals or slight distortion can give a site a gradient or an asymmetry that the structure's symmetry forbids. Where it makes a site's atoms differ, the largest is given. An NQR line leaves out the hyperfine field of that order, which would split it."], "caution": "Some of these results are doubtful; see the notes after them.", "values": {"sites": {"La1": {"Vzz_1e21_V_per_m2": 7.77, "asymmetry": 0.12, "isotope": "139La", "quadrupole_coupling_size_MHz": 38.7, "highest_NQR_line_MHz": 8.28}, "La2": {"Vzz_1e21_V_per_m2": 2.88, "asymmetry": 0.42, "isotope": "139La", "quadrupole_coupling_size_MHz": 14.4, "highest_NQR_line_MHz": 3.02}, "Ir": {"Vzz_1e21_V_per_m2": 43.7, "asymmetry": 0.34, "Vzz_axis": "towards a neighbouring La", "isotope": "191Ir", "quadrupole_coupling_size_MHz": 863, "highest_NQR_line_MHz": 439}, "As": {"Vzz_1e21_V_per_m2": -4.73, "asymmetry": 0.38, "isotope": "75As", "quadrupole_coupling_size_MHz": 35.6, "highest_NQR_line_MHz": 18.2}, "Te1": {"Vzz_1e21_V_per_m2": -5.54, "asymmetry": 0.53}, "Te2": {"Vzz_1e21_V_per_m2": 4.14, "asymmetry": 0.8}}}, "structure": {"cell": {"a": 7.602, "b": 4.371, "c": 7.868, "beta": 107.37}, "sites": [["La", "2m", 0.239, 0, 0.7905], ["La", "2n", 0.2372, 0.5, 0.22], ["Ir", "1a", 0, 0, 0], ["As", "1e", 0.5, 0.5, 0], ["Te", "1f", 0, 0.5, 0.5], ["Te", "1g", 0.5, 0, 0.5]], "relaxed_in": "r²SCAN+rVV10", "starting_structure": "a calculated one from the Alexandria database"}, "ground_state": {"method": "r²SCAN+rVV10", "program": "dft", "energy_above_hull_meV_per_atom": 34, "magnetic_order": "ferromagnetic", "kind_of_order_is_decided_in_this_method": false}, "notes_on_the_results": {"notes": ["By Löwdin's projections in the DFT code, Ir's d orbitals hold 8.13 electrons, and dxy + dx²−y² − (dxz + dyz)/2 − dz² is +0.12, with z along the axis of Vzz. These counts move charge from anions to cations, so they compare only between sites with like neighbours, and to about 0.03 electron. A positive imbalance makes Vzz more positive, but uneven p orbitals, which aren't counted, often outweigh it.", "The gradient at Ir is less sure than the known error says.", "At La1, La2, As, Te1 and Te2, a coarser mesh of k-points may change the gradient by up to a quarter, or by 0.04 × 10²¹ V/m² where it is small.", "The remaining notes are on the crystal's structure and ground state.", "The magnetic order is undecided, since the lowest states are too close to rank with confidence. DFT often gives a metal weak moments that the real one lacks, so this one's may not be real."]}, "run_times": {"this_property": ["r²SCAN+rVV10 single point with electric field gradients (8 atoms, 1,620 k-points, spin-polarised): 6.6 min on 16 vCPUs (Intel Xeon).", "r²SCAN+rVV10 single point with electric field gradients on a coarser k-mesh as a check (8 atoms, 770 k-points, spin-polarised): 1.9 min on 16 vCPUs (Intel Xeon).", "r²SCAN+rVV10 single point (8 atoms, 384 k-points, spin-polarised): 61 s on 16 vCPUs (AMD EPYC).", "Together these used 2.5 vCPU-hours."]}}